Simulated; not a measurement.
{"formula": "LaRu2Ge2", "space_group": "I4/mmm", "property": "surface energy and work function", "of": {"face": "(1 0 1)", "termination": "Ge, with Ru at 0.45 Å beneath it as cut"}, "method": {"name": "r²SCAN on a slab", "program": "dft", "known_error": "In our r²SCAN tests, work functions were 0.2 eV too low on average and up to 0.7 (37 faces of 16 crystals), and five elements' mean surface energies within 21% of measurement; compounds' are untested."}, "notes": ["The surface stress is rough: in our test on one face of a metal, it went from 0.8 to 1.9 N/m with the mesh and the thickness.", "The slab is bare and stoichiometric. A learned potential (PET-OMat) chose its cut and starting positions, from which r²SCAN relaxed it. A reconstruction may have been missed, and no other thickness was tried."], "values": {"surface_energy_J_per_m2": 1.86, "work_function_eV": 4.53, "tensile_surface_stress_averaged_over_directions_N_per_m": 0.6, "outer_atoms_move_out_from_slab_middle_A": {"Ge": 0.07}}, "structure": {"cell": {"a": 4.309, "c": 10.135}, "sites": [["La", "2a", 0, 0, 0], ["Ru", "4d", 0, 0.5, 0.25], ["Ge", "4e", 0, 0, 0.3625]], "relaxed_in": "r²SCAN", "starting_structure": "a calculated one from the Materials Project", "slab": {"atoms": 20, "thickness_A": 15.9, "surface_cell": {"a": 4.31, "b": 5.91, "gamma": 111.4}}}, "ground_state": {"method": "r²SCAN", "program": "dft", "energy_above_hull_meV_per_atom": 0, "magnetic_order": "none"}, "notes_on_the_results": {"notes": ["The cut breaks 16.9 La–Ge (3.35 Å), 8.4 La–Ru (3.33 Å), 8.4 Ru–Ge (2.44 Å), 8.4 Ru–Ru (3.05 Å) and 4.2 Ge–Ge (2.79 Å) bonds per nm², for the two new faces together.", "Another cut of this face gives 1.93 J/m²."]}, "run_times": {"this_property": ["The learned potential PET-OMat, first guess at the structure, which DFT may not use (5 atoms): 7 s on 4 vCPUs (AMD EPYC).", "The learned potential PET-OMat, screening and relaxations of candidate slabs, 3 runs (at most 112 atoms): from 34 s (1 face) to 1.9 min (12 faces) on 16 vCPUs (AMD EPYC), summing to 3.2 min.", "r²SCAN relaxation in a fixed cell (15 atoms, 81 k-points, cell with vacuum, 5 steps): 60 s on 4 vCPUs (Intel Xeon Platinum 8488C).", "r²SCAN relaxation in a fixed cell, 4 runs (cell with vacuum): from 30 s (30 atoms, 36 k-points, 5 steps) to 79 s (40 atoms, 36 k-points, 6 steps) on 16 vCPUs (AMD EPYC), summing to 3.5 min.", "r²SCAN single point, 6 runs: from 14 s (5 atoms, 13×13×13 k-mesh) to 74 s (30 atoms, 81 k-points, cell with vacuum) on 4 vCPUs, summing to 5.2 min.", "r²SCAN single point, 4 runs: from 21 s (20 atoms, 169 k-points, cell with vacuum) to 55 s (40 atoms, 65 k-points, cell with vacuum) on 16 vCPUs (AMD EPYC), summing to 2.5 min.", "Together these used 2.9 vCPU-hours.", "These runs were for 5 cuts of its faces together."]}}